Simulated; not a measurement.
{"material": "amorphous Hf₀.₈Y₀.₂O₁.₉ on GaN", "family": "amorphous insulators on GaN and silicon carbide", "design": {"channel": "GaN", "host": "Hf", "guest": "Y", "share": 0.2, "nitrogen": 0}, "what": "one periodic stack of amorphous Hf₀.₈Y₀.₂O₁.₉ and GaN(0001), with two interfaces", "formula": "Ga120Hf32Y8H18N120O85", "method": "Quenched from the melt with the learned potential PET-MAD, and partly relaxed in r²SCAN with the channel's inner planes held. The barriers use this stack's line-up, HSE06 edges for the channel, and dielectric-dependent PBE0 edges for the vibrating glass. The channel is two mirrored halves, whose backs are capped with hydrogen and face each other across a gap.", "check_against_measurements": {"summary": "Barriers for holes were compared with 18 photoemission values from three groups, mostly of simple oxides on GaN. A change of insulator within one group's values was 0.63 eV off, against 1.03 eV for predicting no change, but among the metal oxides alone it was hardly better than predicting no change. Barriers for electrons failed the same check (1.6 eV off, no better than no change), and oxynitrides, the interface's own dipole and the other properties are unchecked.", "properties": {"barrier for holes": {"bar": "missed, with an error in a change of 0.63 eV, where 0.5 was allowed and predicting no change gives 1.03", "least_change_taken_as_resolved": "0.65 eV"}}, "failed": {"barrier for electrons": "an error in a change of 1.63 eV, against a bar of 0.50 and 1.60 for predicting no change"}}, "known_limit": "Against 12 measured cases on GaN and SiC, ten of this method's conduction edges were within about 0.8 eV, as often high as low. MgO's was about 3 eV too low, and that of an oxide of Al and Ti 1.5 eV too high. So a change in the barrier for electrons between insulators was no better than predicting none.", "caveats": ["By our own rule, a cell is partly crystallised if its cations' strongest Bragg peak is over half a perfect crystal's. Glassy ones have 0.15 to 0.4 of it, and some lie between.", "The hybrid's gaps of these glasses can miss those of real films by about 2 eV either way. Silica's is 9.9 eV against a measured 8.9 (Afanas'ev and Stesmans, 2000), and MgO's barriers on GaN are 2.3 eV for holes and 0.1 for electrons, against a measured 1.2 and 2.8 (Supardan and colleagues, 2019)."], "against_photoemission": "This very pair wasn't compared. In the check's HfO₂ on GaN, the barrier for holes is 0.31 eV above the median of 2 series of measurements (whose values span 1.3 eV). This design may miss by another amount.", "quench_ps": 13.8, "partly_crystallised": false, "strongest_bragg_peak_of_the_cations": 0.224, "barriers_ev": {"electrons": 1.695, "holes": 1.416}, "r2scan_gap_at_one_k_point_ev": 2.306, "largest_force_left_ev_angstrom": 0.022, "structure_from_learned_potential": {"lattice_angstrom": [[9.567, 5.524, 0.0], [-9.567, 5.524, 0.0], [0.0, 0.0, 47.192]], "sites_fractional": [["Ga", 0.9955, 0.4999, 0.5952], ["Ga", 0.166, 0.8288, 0.5943], ["Ga", 0.003, 0.0011, 0.5956], ["Ga", 0.1652, 0.3339, 0.5948], ["Ga", 0.3316, 0.6675, 0.596], ["Ga", 0.3323, 0.1686, 0.5912], ["Ga", 0.5002, 0.5032, 0.5901], ["Ga", 0.6619, 0.8328, 0.5951], ["Ga", 0.5001, 0.0034, 0.5953], ["Ga", 0.6686, 0.3346, 0.5949], ["Ga", 0.8263, 0.668, 0.5949], ["Ga", 0.8311, 0.166, 0.597], ["N", 0.1644, 0.6634, 0.5813], ["N", 0.3313, 0.9985, 0.5809], ["N", 0.1641, 0.1678, 0.5799], ["N", 0.3295, 0.5021, 0.5806], ["N", 0.4965, 0.8345, 0.5814], ["N", 0.5026, 0.3345, 0.58], ["N", 0.6664, 0.6715, 0.5796], ["N", 0.833, 0.9979, 0.5825], ["N", 0.6667, 0.1675, 0.5813], ["N", 0.8321, 0.5038, 0.5811], ["N", 0.9987, 0.8315, 0.5822], ["N", 0.998, 0.3346, 0.5821], ["Ga", 0.1665, 0.6658, 0.5398], ["Ga", 0.3335, 0.9991, 0.5394], ["Ga", 0.1655, 0.1667, 0.539], ["Ga", 0.3316, 0.5004, 0.5393], ["Ga", 0.4994, 0.8332, 0.54], ["Ga", 0.5013, 0.3332, 0.5388], ["Ga", 0.6678, 0.6685, 0.5388], ["Ga", 0.8334, 0.9999, 0.5405], ["Ga", 0.6671, 0.1667, 0.54], ["Ga", 0.8333, 0.5006, 0.5398], ["Ga", 0.9997, 0.8332, 0.5401], ["Ga", 0.9993, 0.3333, 0.5403], ["N", 0.0, 0.5, 0.5259], ["N", 0.1667, 0.8333, 0.5259], ["N", 0.0, 0.0, 0.5259], ["N", 0.1667, 0.3333, 0.5259], ["N", 0.3333, 0.6667, 0.5259], ["N", 0.3333, 0.1667, 0.5259], ["N", 0.5, 0.5, 0.5259], ["N", 0.6667, 0.8333, 0.5259], ["N", 0.5, 0.0, 0.5259], ["N", 0.6667, 0.3333, 0.5259], ["N", 0.8333, 0.6667, 0.5259], ["N", 0.8333, 0.1667, 0.5259], ["Ga", 0.0, 0.5, 0.4845], ["Ga", 0.1667, 0.8333, 0.4845], ["Ga", 0.0, 0.0, 0.4845], ["Ga", 0.1667, 0.3333, 0.4845], ["Ga", 0.3333, 0.6667, 0.4845], ["Ga", 0.3333, 0.1667, 0.4845], ["Ga", 0.5, 0.5, 0.4845], ["Ga", 0.6667, 0.8333, 0.4845], ["Ga", 0.5, 0.0, 0.4845], ["Ga", 0.6667, 0.3333, 0.4845], ["Ga", 0.8333, 0.6667, 0.4845], ["Ga", 0.8333, 0.1667, 0.4845], ["N", 0.1667, 0.6667, 0.4709], ["N", 0.3333, 1.0, 0.4709], ["N", 0.1667, 0.1667, 0.4709], ["N", 0.3333, 0.5, 0.4709], ["N", 0.5, 0.8333, 0.4709], ["N", 0.5, 0.3333, 0.4709], ["N", 0.6667, 0.6667, 0.4709], ["N", 0.8333, 1.0, 0.4709], ["N", 0.6667, 0.1667, 0.4709], ["N", 0.8333, 0.5, 0.4709], ["N", 0.0, 0.8333, 0.4709], ["N", 1.0, 0.3333, 0.4709], ["Ga", 0.1667, 0.6667, 0.4294], ["Ga", 0.3333, 1.0, 0.4294], ["Ga", 0.1667, 0.1667, 0.4294], ["Ga", 0.3333, 0.5, 0.4294], ["Ga", 0.5, 0.8333, 0.4294], ["Ga", 0.5, 0.3333, 0.4294], ["Ga", 0.6667, 0.6667, 0.4294], ["Ga", 0.8333, 1.0, 0.4294], ["Ga", 0.6667, 0.1667, 0.4294], ["Ga", 0.8333, 0.5, 0.4294], ["Ga", 0.0, 0.8333, 0.4294], ["Ga", 1.0, 0.3333, 0.4294], ["N", 0.0, 0.5, 0.4159], ["N", 0.1667, 0.8333, 0.4159], ["N", 0.0, 0.0, 0.4159], ["N", 0.1667, 0.3333, 0.4159], ["N", 0.3333, 0.6667, 0.4159], ["N", 0.3333, 0.1667, 0.4159], ["N", 0.5, 0.5, 0.4159], ["N", 0.6667, 0.8333, 0.4159], ["N", 0.5, 0.0, 0.4159], ["N", 0.6667, 0.3333, 0.4159], ["N", 0.8333, 0.6667, 0.4159], ["N", 0.8333, 0.1667, 0.4159], ["Ga", 0.0, 0.5, 0.3744], ["Ga", 0.1667, 0.8333, 0.3744], ["Ga", 0.0, 0.0, 0.3744], ["Ga", 0.1667, 0.3333, 0.3744], ["Ga", 0.3333, 0.6667, 0.3744], ["Ga", 0.3333, 0.1667, 0.3744], ["Ga", 0.5, 0.5, 0.3744], ["Ga", 0.6667, 0.8333, 0.3744], ["Ga", 0.5, 0.0, 0.3744], ["Ga", 0.6667, 0.3333, 0.3744], ["Ga", 0.8333, 0.6667, 0.3744], ["Ga", 0.8333, 0.1667, 0.3744], ["N", 0.1667, 0.6667, 0.3608], ["N", 0.3333, 1.0, 0.3608], ["N", 0.1667, 0.1667, 0.3608], ["N", 0.3333, 0.5, 0.3608], ["N", 0.5, 0.8333, 0.3608], ["N", 0.5, 0.3333, 0.3608], ["N", 0.6667, 0.6667, 0.3608], ["N", 0.8333, 1.0, 0.3608], ["N", 0.6667, 0.1667, 0.3608], ["N", 0.8333, 0.5, 0.3608], ["N", 0.0, 0.8333, 0.3608], ["N", 1.0, 0.3333, 0.3608], ["H", 0.3333, 1.0, 0.3392], ["H", 0.1667, 0.1667, 0.3392], ["H", 0.3333, 0.5, 0.3392], ["H", 0.5, 0.8333, 0.3392], ["H", 0.6667, 0.6667, 0.3392], ["H", 0.6667, 0.1667, 0.3392], ["H", 0.8333, 0.5, 0.3392], ["H", 0.0, 0.8333, 0.3392], ["H", 1.0, 0.3333, 0.3392], ["Ga", 0.996, 0.4961, 0.0004], ["Ga", 0.1667, 0.8306, 0.0011], ["Ga", 0.9966, 0.9967, 0.9998], ["Ga", 0.1654, 0.331, 0.0014], ["Ga", 0.3325, 0.6646, 0.0017], ["Ga", 0.3302, 0.1622, 0.0009], ["Ga", 0.4998, 0.4981, 0.9991], ["Ga", 0.6649, 0.8329, 0.9993], ["Ga", 0.5021, 0.0023, 0.0019], ["Ga", 0.666, 0.3327, 0.9999], ["Ga", 0.8307, 0.6671, 0.9983], ["Ga", 0.8319, 0.1646, 0.0006], ["N", 0.1641, 0.6631, 0.0139], ["N", 0.3318, 0.9985, 0.0145], ["N", 0.163, 0.1629, 0.0137], ["N", 0.3345, 0.4986, 0.0137], ["N", 0.4989, 0.8316, 0.014], ["N", 0.4977, 0.3302, 0.0131], ["N", 0.6639, 0.6647, 0.0131], ["N", 0.8325, 0.9981, 0.0137], ["N", 0.6671, 0.1689, 0.0145], ["N", 0.832, 0.5015, 0.0131], ["N", 0.9984, 0.8305, 0.0131], ["N", 0.9997, 0.3315, 0.0143], ["Ga", 0.1661, 0.666, 0.0552], ["Ga", 0.3332, 1.0, 0.0555], ["Ga", 0.1659, 0.1658, 0.0551], ["Ga", 0.3342, 0.4999, 0.0551], ["Ga", 0.5005, 0.8331, 0.0551], ["Ga", 0.5001, 0.3332, 0.0547], ["Ga", 0.6664, 0.6664, 0.0545], ["Ga", 0.8333, 0.9998, 0.0548], ["Ga", 0.6671, 0.1675, 0.0553], ["Ga", 0.8333, 0.5007, 0.0546], ["Ga", 0.9993, 0.8326, 0.0547], ["Ga", 0.9999, 0.3331, 0.0552], ["N", 0.0, 0.5, 0.0686], ["N", 0.1667, 0.8333, 0.0686], ["N", 0.0, 0.0, 0.0686], ["N", 0.1667, 0.3333, 0.0686], ["N", 0.3333, 0.6667, 0.0686], ["N", 0.3333, 0.1667, 0.0686], ["N", 0.5, 0.5, 0.0686], ["N", 0.6667, 0.8333, 0.0686], ["N", 0.5, 0.0, 0.0686], ["N", 0.6667, 0.3333, 0.0686], ["N", 0.8333, 0.6667, 0.0686], ["N", 0.8333, 0.1667, 0.0686], ["Ga", 0.0, 0.5, 0.1101], ["Ga", 0.1667, 0.8333, 0.1101], ["Ga", 0.0, 0.0, 0.1101], ["Ga", 0.1667, 0.3333, 0.1101], ["Ga", 0.3333, 0.6667, 0.1101], ["Ga", 0.3333, 0.1667, 0.1101], ["Ga", 0.5, 0.5, 0.1101], ["Ga", 0.6667, 0.8333, 0.1101], ["Ga", 0.5, 0.0, 0.1101], ["Ga", 0.6667, 0.3333, 0.1101], ["Ga", 0.8333, 0.6667, 0.1101], ["Ga", 0.8333, 0.1667, 0.1101], ["N", 0.1667, 0.6667, 0.1236], ["N", 0.3333, 1.0, 0.1236], ["N", 0.1667, 0.1667, 0.1236], ["N", 0.3333, 0.5, 0.1236], ["N", 0.5, 0.8333, 0.1236], ["N", 0.5, 0.3333, 0.1236], ["N", 0.6667, 0.6667, 0.1236], ["N", 0.8333, 1.0, 0.1236], ["N", 0.6667, 0.1667, 0.1236], ["N", 0.8333, 0.5, 0.1236], ["N", 0.0, 0.8333, 0.1236], ["N", 1.0, 0.3333, 0.1236], ["Ga", 0.1667, 0.6667, 0.1651], ["Ga", 0.3333, 1.0, 0.1651], ["Ga", 0.1667, 0.1667, 0.1651], ["Ga", 0.3333, 0.5, 0.1651], ["Ga", 0.5, 0.8333, 0.1651], ["Ga", 0.5, 0.3333, 0.1651], ["Ga", 0.6667, 0.6667, 0.1651], ["Ga", 0.8333, 1.0, 0.1651], ["Ga", 0.6667, 0.1667, 0.1651], ["Ga", 0.8333, 0.5, 0.1651], ["Ga", 0.0, 0.8333, 0.1651], ["Ga", 1.0, 0.3333, 0.1651], ["N", 0.0, 0.5, 0.1787], ["N", 0.1667, 0.8333, 0.1787], ["N", 0.0, 0.0, 0.1787], ["N", 0.1667, 0.3333, 0.1787], ["N", 0.3333, 0.6667, 0.1787], ["N", 0.3333, 0.1667, 0.1787], ["N", 0.5, 0.5, 0.1787], ["N", 0.6667, 0.8333, 0.1787], ["N", 0.5, 0.0, 0.1787], ["N", 0.6667, 0.3333, 0.1787], ["N", 0.8333, 0.6667, 0.1787], ["N", 0.8333, 0.1667, 0.1787], ["Ga", 0.0, 0.5, 0.2201], ["Ga", 0.1667, 0.8333, 0.2201], ["Ga", 0.0, 0.0, 0.2201], ["Ga", 0.1667, 0.3333, 0.2201], ["Ga", 0.3333, 0.6667, 0.2201], ["Ga", 0.3333, 0.1667, 0.2201], ["Ga", 0.5, 0.5, 0.2201], ["Ga", 0.6667, 0.8333, 0.2201], ["Ga", 0.5, 0.0, 0.2201], ["Ga", 0.6667, 0.3333, 0.2201], ["Ga", 0.8333, 0.6667, 0.2201], ["Ga", 0.8333, 0.1667, 0.2201], ["N", 0.1667, 0.6667, 0.2337], ["N", 0.3333, 1.0, 0.2337], ["N", 0.1667, 0.1667, 0.2337], ["N", 0.3333, 0.5, 0.2337], ["N", 0.5, 0.8333, 0.2337], ["N", 0.5, 0.3333, 0.2337], ["N", 0.6667, 0.6667, 0.2337], ["N", 0.8333, 1.0, 0.2337], ["N", 0.6667, 0.1667, 0.2337], ["N", 0.8333, 0.5, 0.2337], ["N", 0.0, 0.8333, 0.2337], ["N", 1.0, 0.3333, 0.2337], ["H", 0.3333, 1.0, 0.2553], ["H", 0.1667, 0.1667, 0.2553], ["H", 0.3333, 0.5, 0.2553], ["H", 0.5, 0.8333, 0.2553], ["H", 0.6667, 0.6667, 0.2553], ["H", 0.6667, 0.1667, 0.2553], ["H", 0.8333, 0.5, 0.2553], ["H", 0.0, 0.8333, 0.2553], ["H", 1.0, 0.3333, 0.2553], ["O", 0.2263, 0.2525, 0.6873], ["O", 0.301, 0.1507, 0.9614], ["O", 0.8542, 0.0774, 0.7474], ["O", 0.9896, 0.5277, 0.635], ["Y", 0.9949, 0.5129, 0.8846], ["O", 0.0901, 0.7165, 0.8634], ["Hf", 0.408, 0.0284, 0.826], ["Hf", 0.2, 0.9948, 0.6533], ["O", 0.5694, 0.9296, 0.7423], ["O", 0.9946, 0.9722, 0.96], ["O", 0.8454, 0.1826, 0.859], ["O", 0.5969, 0.0106, 0.6875], ["O", 0.4172, 0.3905, 0.7262], ["O", 0.1115, 0.4776, 0.6886], ["Hf", 0.9262, 0.8119, 0.7005], ["O", 0.3198, 0.6159, 0.7349], ["Hf", 0.3561, 0.3469, 0.6525], ["Hf", 0.3193, 0.1558, 0.714], ["O", 0.0204, 0.5163, 0.7474], ["O", 0.8131, 0.4684, 0.9113], ["O", 0.1233, 0.9725, 0.6926], ["O", 0.217, 0.9465, 0.8034], ["O", 0.7034, 0.8925, 0.8492], ["Hf", 0.0964, 0.7391, 0.8192], ["Y", 0.4685, 0.1634, 0.887], ["O", 0.7107, 0.7828, 0.7984], ["O", 0.4028, 0.5287, 0.6761], ["Hf", 0.8145, 0.8547, 0.934], ["Hf", 0.8145, 0.7489, 0.7667], ["Y", 0.5022, 0.7798, 0.8194], ["O", 0.8054, 0.3193, 0.8029], ["O", 0.6772, 0.8405, 0.9609], ["O", 0.84, 0.1606, 0.6348], ["Hf", 0.7322, 0.9647, 0.7103], ["O", 0.2782, 0.4373, 0.9117], ["O", 0.6781, 0.6729, 0.9118], ["Hf", 0.8675, 0.4766, 0.7735], ["O", 0.1984, 0.6445, 0.9084], ["O", 0.4944, 0.5084, 0.6286], ["Hf", 0.9322, 0.3595, 0.7155], ["Y", 0.0436, 0.2208, 0.8862], ["O", 0.8222, 0.1718, 0.9627], ["O", 0.1063, 0.3291, 0.7362], ["O", 0.3735, 0.0968, 0.6776], ["O", 0.075, 0.4043, 0.8576], ["O", 0.7293, 0.5338, 0.7539], ["O", 0.8693, 0.9445, 0.6838], ["O", 0.2358, 0.764, 0.7656], ["Hf", 0.8674, 0.9345, 0.8231], ["O", 0.9876, 0.3495, 0.9144], ["O", 0.482, 0.8334, 0.9085], ["O", 0.1792, 0.3241, 0.6339], ["O", 0.699, 0.349, 0.6337], ["Y", 0.4697, 0.6338, 0.899], ["O", 0.4982, 0.4722, 0.9596], ["Hf", 0.2005, 0.5483, 0.7725], ["O", 0.6619, 0.1638, 0.906], ["Y", 0.988, 0.1542, 0.6606], ["Y", 0.5966, 0.1911, 0.669], ["O", 0.8693, 0.1778, 0.6973], ["O", 0.5886, 0.7795, 0.6876], ["O", 0.8308, 0.0091, 0.9065], ["Hf", 0.6949, 0.0263, 0.8795], ["O", 0.366, 0.6117, 0.7943], ["O", 0.7904, 0.3965, 0.6925], ["O", 0.3067, 0.947, 0.9126], ["Hf", 0.0713, 0.9185, 0.87], ["O", 0.9577, 0.8134, 0.8366], ["O", 0.0422, 0.0109, 0.6345], ["O", 0.5298, 0.2341, 0.7194], ["O", 0.5508, 0.398, 0.6735], ["O", 0.6835, 0.3535, 0.9604], ["O", 0.3014, 0.8001, 0.8306], ["O", 0.7731, 0.8115, 0.7309], ["O", 0.3203, 0.7853, 0.6881], ["O", 0.54, 0.9941, 0.8035], ["O", 0.1996, 0.1464, 0.9095], ["O", 0.0025, 0.6851, 0.679], ["O", 0.9909, 0.7912, 0.7389], ["Hf", 0.9644, 0.3137, 0.8222], ["O", 0.269, 0.9869, 0.8617], ["Hf", 0.3159, 0.8013, 0.8749], ["O", 0.316, 0.661, 0.9615], ["O", 0.8881, 0.1125, 0.8038], ["Hf", 0.7981, 0.2897, 0.9363], ["Hf", 0.1582, 0.978, 0.9373], ["O", 0.4983, 0.9999, 0.9636], ["Hf", 0.3711, 0.8274, 0.731], ["O", 0.9968, 0.8615, 0.9096], ["Hf", 0.0365, 0.1596, 0.7658], ["Hf", 0.4929, 0.8518, 0.6593], ["Hf", 0.1538, 0.6467, 0.6625], ["Hf", 0.6109, 0.6462, 0.6604], ["O", 0.507, 0.0084, 0.6347], ["O", 0.1047, 0.3388, 0.7909], ["O", 0.3199, 0.6853, 0.6358], ["O", 0.9944, 0.4743, 0.9615], ["Hf", 0.6141, 0.4344, 0.7161], ["O", 0.5001, 0.3571, 0.9113], ["O", 0.1844, 0.1128, 0.7496], ["O", 0.4031, 0.6848, 0.8618], ["O", 0.1895, 0.8428, 0.9618], ["O", 0.1902, 0.3486, 0.9621], ["O", 0.7823, 0.2998, 0.7472], ["Y", 0.7052, 0.1102, 0.773], ["Hf", 0.8234, 0.5234, 0.6575], ["Hf", 0.2774, 0.4488, 0.7101], ["O", 0.6207, 0.8018, 0.634], ["O", 0.4947, 0.2122, 0.8432], ["Hf", 0.3691, 0.8492, 0.9411], ["O", 0.0229, 0.0588, 0.8553], ["O", 0.9783, 0.9494, 0.7824], ["Hf", 0.6815, 0.509, 0.9335], ["O", 0.3143, 0.9808, 0.7343], ["O", 0.0545, 0.5411, 0.8062], ["O", 0.7839, 0.6552, 0.6344], ["O", 0.4993, 0.9846, 0.8632], ["O", 0.7458, 0.6255, 0.6894], ["Hf", 0.3324, 0.3173, 0.9361], ["O", 0.1782, 0.8265, 0.6344], ["Hf", 0.1558, 0.917, 0.7622], ["O", 0.3339, 0.1758, 0.6304], ["O", 0.9416, 0.6828, 0.7888], ["O", 0.8115, 0.6724, 0.9591], ["Hf", 0.1576, 0.4907, 0.9398]]}, "structure_after_r2scan": {"lattice_angstrom": [[9.567, 5.524, 0.0], [-9.567, 5.524, 0.0], [0.0, 0.0, 47.192]], "sites_fractional": [["Ga", 0.9965, 0.5013, 0.5955], ["Ga", 0.1671, 0.8307, 0.594], ["Ga", 0.0033, 0.0024, 0.5953], ["Ga", 0.1679, 0.3348, 0.5955], ["Ga", 0.3323, 0.6691, 0.596], ["Ga", 0.3325, 0.17, 0.5893], ["Ga", 0.4999, 0.5027, 0.5907], ["Ga", 0.6616, 0.8325, 0.5949], ["Ga", 0.5003, 0.0049, 0.5955], ["Ga", 0.6697, 0.3354, 0.5951], ["Ga", 0.8266, 0.6686, 0.5946], ["Ga", 0.8327, 0.1669, 0.5969], ["N", 0.165, 0.6648, 0.5813], ["N", 0.3323, 0.9992, 0.5805], ["N", 0.163, 0.1686, 0.5794], ["N", 0.3306, 0.5035, 0.5808], ["N", 0.4969, 0.8361, 0.5815], ["N", 0.5047, 0.3361, 0.5796], ["N", 0.6659, 0.6712, 0.5796], ["N", 0.8329, 0.998, 0.5824], ["N", 0.6676, 0.1683, 0.5815], ["N", 0.833, 0.5046, 0.5812], ["N", 0.9991, 0.8326, 0.5821], ["N", 0.0001, 0.3362, 0.5824], ["Ga", 0.1665, 0.6658, 0.5399], ["Ga", 0.3338, 0.9989, 0.5392], ["Ga", 0.1649, 0.167, 0.5389], ["Ga", 0.3316, 0.5005, 0.5396], ["Ga", 0.4994, 0.8336, 0.5401], ["Ga", 0.5021, 0.3341, 0.5387], ["Ga", 0.6675, 0.6683, 0.5389], ["Ga", 0.8333, 0.9999, 0.5405], ["Ga", 0.667, 0.1667, 0.5402], ["Ga", 0.8335, 0.5007, 0.5399], ["Ga", 0.9997, 0.8334, 0.5401], ["Ga", 1.0, 0.3337, 0.5406], ["N", 0.0, 0.5, 0.5259], ["N", 0.1667, 0.8333, 0.5259], ["N", 0.0, 0.0, 0.5259], ["N", 0.1667, 0.3333, 0.5259], ["N", 0.3333, 0.6667, 0.5259], ["N", 0.3333, 0.1667, 0.5259], ["N", 0.5, 0.5, 0.5259], ["N", 0.6667, 0.8333, 0.5259], ["N", 0.5, 0.0, 0.5259], ["N", 0.6667, 0.3333, 0.5259], ["N", 0.8333, 0.6667, 0.5259], ["N", 0.8333, 0.1667, 0.5259], ["Ga", 0.0, 0.5, 0.4845], ["Ga", 0.1667, 0.8333, 0.4845], ["Ga", 0.0, 0.0, 0.4845], ["Ga", 0.1667, 0.3333, 0.4845], ["Ga", 0.3333, 0.6667, 0.4845], ["Ga", 0.3333, 0.1667, 0.4845], ["Ga", 0.5, 0.5, 0.4845], ["Ga", 0.6667, 0.8333, 0.4845], ["Ga", 0.5, 0.0, 0.4845], ["Ga", 0.6667, 0.3333, 0.4845], ["Ga", 0.8333, 0.6667, 0.4845], ["Ga", 0.8333, 0.1667, 0.4845], ["N", 0.1667, 0.6667, 0.4709], ["N", 0.3333, 1.0, 0.4709], ["N", 0.1667, 0.1667, 0.4709], ["N", 0.3333, 0.5, 0.4709], ["N", 0.5, 0.8333, 0.4709], ["N", 0.5, 0.3333, 0.4709], ["N", 0.6667, 0.6667, 0.4709], ["N", 0.8333, 1.0, 0.4709], ["N", 0.6667, 0.1667, 0.4709], ["N", 0.8333, 0.5, 0.4709], ["N", 0.0, 0.8333, 0.4709], ["N", 1.0, 0.3333, 0.4709], ["Ga", 0.1667, 0.6667, 0.4294], ["Ga", 0.3333, 1.0, 0.4294], ["Ga", 0.1667, 0.1667, 0.4294], ["Ga", 0.3333, 0.5, 0.4294], ["Ga", 0.5, 0.8333, 0.4294], ["Ga", 0.5, 0.3333, 0.4294], ["Ga", 0.6667, 0.6667, 0.4294], ["Ga", 0.8333, 1.0, 0.4294], ["Ga", 0.6667, 0.1667, 0.4294], ["Ga", 0.8333, 0.5, 0.4294], ["Ga", 0.0, 0.8333, 0.4294], ["Ga", 1.0, 0.3333, 0.4294], ["N", 0.0, 0.5, 0.4159], ["N", 0.1667, 0.8333, 0.4159], ["N", 0.0, 0.0, 0.4159], ["N", 0.1667, 0.3333, 0.4159], ["N", 0.3333, 0.6667, 0.4159], ["N", 0.3333, 0.1667, 0.4159], ["N", 0.5, 0.5, 0.4159], ["N", 0.6667, 0.8333, 0.4159], ["N", 0.5, 0.0, 0.4159], ["N", 0.6667, 0.3333, 0.4159], ["N", 0.8333, 0.6667, 0.4159], ["N", 0.8333, 0.1667, 0.4159], ["Ga", 0.0, 0.5, 0.3744], ["Ga", 0.1667, 0.8333, 0.3744], ["Ga", 0.0, 0.0, 0.3744], ["Ga", 0.1667, 0.3333, 0.3744], ["Ga", 0.3333, 0.6667, 0.3744], ["Ga", 0.3333, 0.1667, 0.3744], ["Ga", 0.5, 0.5, 0.3744], ["Ga", 0.6667, 0.8333, 0.3744], ["Ga", 0.5, 0.0, 0.3744], ["Ga", 0.6667, 0.3333, 0.3744], ["Ga", 0.8333, 0.6667, 0.3744], ["Ga", 0.8333, 0.1667, 0.3744], ["N", 0.1667, 0.6667, 0.3608], ["N", 0.3333, 1.0, 0.3608], ["N", 0.1667, 0.1667, 0.3608], ["N", 0.3333, 0.5, 0.3608], ["N", 0.5, 0.8333, 0.3608], ["N", 0.5, 0.3333, 0.3608], ["N", 0.6667, 0.6667, 0.3608], ["N", 0.8333, 1.0, 0.3608], ["N", 0.6667, 0.1667, 0.3608], ["N", 0.8333, 0.5, 0.3608], ["N", 0.0, 0.8333, 0.3608], ["N", 1.0, 0.3333, 0.3608], ["H", 0.3333, 1.0, 0.3392], ["H", 0.1667, 0.1667, 0.3392], ["H", 0.3333, 0.5, 0.3392], ["H", 0.5, 0.8333, 0.3392], ["H", 0.6667, 0.6667, 0.3392], ["H", 0.6667, 0.1667, 0.3392], ["H", 0.8333, 0.5, 0.3392], ["H", 0.0, 0.8333, 0.3392], ["H", 1.0, 0.3333, 0.3392], ["Ga", 0.9984, 0.4967, 0.0003], ["Ga", 0.169, 0.8312, 0.0009], ["Ga", 0.9989, 0.9969, 0.9996], ["Ga", 0.1674, 0.3314, 0.0012], ["Ga", 0.3347, 0.6651, 0.0016], ["Ga", 0.3324, 0.163, 0.0008], ["Ga", 0.5018, 0.4987, 0.9989], ["Ga", 0.6674, 0.8335, 0.999], ["Ga", 0.504, 0.0028, 0.0015], ["Ga", 0.668, 0.3333, 0.9998], ["Ga", 0.833, 0.6675, 0.9983], ["Ga", 0.8341, 0.1651, 0.0003], ["N", 0.1663, 0.6638, 0.0138], ["N", 0.3341, 0.9992, 0.0143], ["N", 0.1652, 0.1635, 0.0135], ["N", 0.3365, 0.4991, 0.0136], ["N", 0.5013, 0.8325, 0.0137], ["N", 0.4997, 0.3309, 0.013], ["N", 0.6661, 0.6652, 0.0129], ["N", 0.8347, 0.9986, 0.0135], ["N", 0.6692, 0.1694, 0.0142], ["N", 0.8341, 0.5019, 0.013], ["N", 0.0008, 0.8309, 0.013], ["N", 0.0019, 0.3322, 0.0141], ["Ga", 0.1663, 0.6661, 0.0551], ["Ga", 0.3335, 0.0001, 0.0553], ["Ga", 0.166, 0.1659, 0.055], ["Ga", 0.3344, 0.5, 0.055], ["Ga", 0.5008, 0.8333, 0.055], ["Ga", 0.5003, 0.3333, 0.0547], ["Ga", 0.6666, 0.6665, 0.0544], ["Ga", 0.8335, 0.9998, 0.0548], ["Ga", 0.6673, 0.1676, 0.0552], ["Ga", 0.8335, 0.5008, 0.0546], ["Ga", 0.9995, 0.8326, 0.0546], ["Ga", 0.0001, 0.3331, 0.0551], ["N", 0.0, 0.5, 0.0686], ["N", 0.1667, 0.8333, 0.0686], ["N", 0.0, 0.0, 0.0686], ["N", 0.1667, 0.3333, 0.0686], ["N", 0.3333, 0.6667, 0.0686], ["N", 0.3333, 0.1667, 0.0686], ["N", 0.5, 0.5, 0.0686], ["N", 0.6667, 0.8333, 0.0686], ["N", 0.5, 0.0, 0.0686], ["N", 0.6667, 0.3333, 0.0686], ["N", 0.8333, 0.6667, 0.0686], ["N", 0.8333, 0.1667, 0.0686], ["Ga", 0.0, 0.5, 0.1101], ["Ga", 0.1667, 0.8333, 0.1101], ["Ga", 0.0, 0.0, 0.1101], ["Ga", 0.1667, 0.3333, 0.1101], ["Ga", 0.3333, 0.6667, 0.1101], ["Ga", 0.3333, 0.1667, 0.1101], ["Ga", 0.5, 0.5, 0.1101], ["Ga", 0.6667, 0.8333, 0.1101], ["Ga", 0.5, 0.0, 0.1101], ["Ga", 0.6667, 0.3333, 0.1101], ["Ga", 0.8333, 0.6667, 0.1101], ["Ga", 0.8333, 0.1667, 0.1101], ["N", 0.1667, 0.6667, 0.1236], ["N", 0.3333, 1.0, 0.1236], ["N", 0.1667, 0.1667, 0.1236], ["N", 0.3333, 0.5, 0.1236], ["N", 0.5, 0.8333, 0.1236], ["N", 0.5, 0.3333, 0.1236], ["N", 0.6667, 0.6667, 0.1236], ["N", 0.8333, 1.0, 0.1236], ["N", 0.6667, 0.1667, 0.1236], ["N", 0.8333, 0.5, 0.1236], ["N", 0.0, 0.8333, 0.1236], ["N", 1.0, 0.3333, 0.1236], ["Ga", 0.1667, 0.6667, 0.1651], ["Ga", 0.3333, 1.0, 0.1651], ["Ga", 0.1667, 0.1667, 0.1651], ["Ga", 0.3333, 0.5, 0.1651], ["Ga", 0.5, 0.8333, 0.1651], ["Ga", 0.5, 0.3333, 0.1651], ["Ga", 0.6667, 0.6667, 0.1651], ["Ga", 0.8333, 1.0, 0.1651], ["Ga", 0.6667, 0.1667, 0.1651], ["Ga", 0.8333, 0.5, 0.1651], ["Ga", 0.0, 0.8333, 0.1651], ["Ga", 1.0, 0.3333, 0.1651], ["N", 0.0, 0.5, 0.1787], ["N", 0.1667, 0.8333, 0.1787], ["N", 0.0, 0.0, 0.1787], ["N", 0.1667, 0.3333, 0.1787], ["N", 0.3333, 0.6667, 0.1787], ["N", 0.3333, 0.1667, 0.1787], ["N", 0.5, 0.5, 0.1787], ["N", 0.6667, 0.8333, 0.1787], ["N", 0.5, 0.0, 0.1787], ["N", 0.6667, 0.3333, 0.1787], ["N", 0.8333, 0.6667, 0.1787], ["N", 0.8333, 0.1667, 0.1787], ["Ga", 0.0, 0.5, 0.2201], ["Ga", 0.1667, 0.8333, 0.2201], ["Ga", 0.0, 0.0, 0.2201], ["Ga", 0.1667, 0.3333, 0.2201], ["Ga", 0.3333, 0.6667, 0.2201], ["Ga", 0.3333, 0.1667, 0.2201], ["Ga", 0.5, 0.5, 0.2201], ["Ga", 0.6667, 0.8333, 0.2201], ["Ga", 0.5, 0.0, 0.2201], ["Ga", 0.6667, 0.3333, 0.2201], ["Ga", 0.8333, 0.6667, 0.2201], ["Ga", 0.8333, 0.1667, 0.2201], ["N", 0.1667, 0.6667, 0.2337], ["N", 0.3333, 1.0, 0.2337], ["N", 0.1667, 0.1667, 0.2337], ["N", 0.3333, 0.5, 0.2337], ["N", 0.5, 0.8333, 0.2337], ["N", 0.5, 0.3333, 0.2337], ["N", 0.6667, 0.6667, 0.2337], ["N", 0.8333, 1.0, 0.2337], ["N", 0.6667, 0.1667, 0.2337], ["N", 0.8333, 0.5, 0.2337], ["N", 0.0, 0.8333, 0.2337], ["N", 1.0, 0.3333, 0.2337], ["H", 0.3333, 1.0, 0.2553], ["H", 0.1667, 0.1667, 0.2553], ["H", 0.3333, 0.5, 0.2553], ["H", 0.5, 0.8333, 0.2553], ["H", 0.6667, 0.6667, 0.2553], ["H", 0.6667, 0.1667, 0.2553], ["H", 0.8333, 0.5, 0.2553], ["H", 0.0, 0.8333, 0.2553], ["H", 1.0, 0.3333, 0.2553], ["O", 0.2224, 0.2612, 0.6885], ["O", 0.3054, 0.152, 0.9612], ["O", 0.8643, 0.0885, 0.7472], ["O", 0.9923, 0.5331, 0.635], ["Y", 0.9994, 0.5193, 0.8851], ["O", 0.0979, 0.7218, 0.8634], ["Hf", 0.416, 0.0329, 0.826], ["Hf", 0.2027, 0.0023, 0.652], ["O", 0.5759, 0.9371, 0.7422], ["O", 0.9999, 0.9723, 0.96], ["O", 0.8503, 0.1824, 0.859], ["O", 0.5989, 0.0139, 0.6874], ["O", 0.4252, 0.3964, 0.7251], ["O", 0.1149, 0.4835, 0.6888], ["Hf", 0.9354, 0.8223, 0.7004], ["O", 0.3253, 0.6244, 0.7342], ["Hf", 0.3635, 0.3401, 0.654], ["Hf", 0.3235, 0.1656, 0.7146], ["O", 0.024, 0.5262, 0.7474], ["O", 0.8157, 0.4695, 0.9112], ["O", 0.1364, 0.9801, 0.6921], ["O", 0.2265, 0.9527, 0.8032], ["O", 0.7079, 0.8937, 0.8493], ["Hf", 0.1043, 0.7451, 0.819], ["Y", 0.4749, 0.1656, 0.8869], ["O", 0.717, 0.79, 0.7981], ["O", 0.4063, 0.5317, 0.6757], ["Hf", 0.8203, 0.8551, 0.9339], ["Hf", 0.8218, 0.7571, 0.7665], ["Y", 0.507, 0.7812, 0.8189], ["O", 0.8106, 0.3232, 0.8032], ["O", 0.6828, 0.8411, 0.9607], ["O", 0.8445, 0.1612, 0.6346], ["Hf", 0.7375, 0.9712, 0.7103], ["O", 0.2807, 0.4372, 0.9111], ["O", 0.6835, 0.6744, 0.9116], ["Hf", 0.8733, 0.4839, 0.7742], ["O", 0.2039, 0.6463, 0.9086], ["O", 0.494, 0.5012, 0.6289], ["Hf", 0.9365, 0.3668, 0.7162], ["Y", 0.0474, 0.2241, 0.8862], ["O", 0.8274, 0.1732, 0.9624], ["O", 0.116, 0.3453, 0.7383], ["O", 0.3795, 0.1455, 0.6746], ["O", 0.0768, 0.4091, 0.8581], ["O", 0.7367, 0.5421, 0.7542], ["O", 0.8804, 0.957, 0.6845], ["O", 0.2412, 0.7721, 0.7649], ["Hf", 0.8735, 0.9389, 0.8233], ["O", 0.9908, 0.3526, 0.9143], ["O", 0.4869, 0.8323, 0.9081], ["O", 0.1877, 0.3246, 0.6343], ["O", 0.7027, 0.3505, 0.6339], ["Y", 0.4744, 0.6327, 0.8983], ["O", 0.501, 0.4731, 0.9594], ["Hf", 0.2025, 0.5473, 0.7715], ["O", 0.6675, 0.1649, 0.9059], ["Y", 0.9951, 0.1644, 0.6612], ["Y", 0.6017, 0.1965, 0.6696], ["O", 0.8712, 0.1863, 0.6972], ["O", 0.5964, 0.7858, 0.6872], ["O", 0.8371, 0.0097, 0.9063], ["Hf", 0.7002, 0.0266, 0.8798], ["O", 0.3701, 0.6173, 0.7928], ["O", 0.7965, 0.4057, 0.6931], ["O", 0.3114, 0.9473, 0.9122], ["Hf", 0.0792, 0.9238, 0.8701], ["O", 0.9657, 0.8189, 0.8365], ["O", 0.0435, 0.0131, 0.6344], ["O", 0.5364, 0.2406, 0.7175], ["O", 0.5726, 0.4218, 0.6728], ["O", 0.686, 0.3536, 0.9603], ["O", 0.3085, 0.8045, 0.8304], ["O", 0.7801, 0.8211, 0.7311], ["O", 0.3237, 0.7932, 0.6878], ["O", 0.5467, 0.9967, 0.8034], ["O", 0.2044, 0.1468, 0.9092], ["O", 0.0069, 0.6943, 0.6782], ["O", 0.9984, 0.8019, 0.7386], ["Hf", 0.9683, 0.3173, 0.8226], ["O", 0.2758, 0.9932, 0.8612], ["Hf", 0.322, 0.8026, 0.8745], ["O", 0.3197, 0.6613, 0.9614], ["O", 0.8932, 0.117, 0.8039], ["Hf", 0.8018, 0.2908, 0.9363], ["Hf", 0.1635, 0.9785, 0.9372], ["O", 0.502, 0.9993, 0.9631], ["Hf", 0.377, 0.8343, 0.731], ["O", 0.0023, 0.8627, 0.9095], ["Hf", 0.0427, 0.1659, 0.7667], ["Hf", 0.4965, 0.854, 0.6592], ["Hf", 0.1565, 0.6531, 0.6626], ["Hf", 0.6127, 0.6451, 0.6607], ["O", 0.5064, 0.0116, 0.6351], ["O", 0.1116, 0.3433, 0.7922], ["O", 0.3207, 0.6894, 0.6357], ["O", 0.9988, 0.4763, 0.9614], ["Hf", 0.6247, 0.4427, 0.7164], ["O", 0.5036, 0.3597, 0.9109], ["O", 0.1901, 0.1209, 0.7501], ["O", 0.4068, 0.6844, 0.8613], ["O", 0.1943, 0.8433, 0.9616], ["O", 0.1934, 0.3491, 0.9618], ["O", 0.7866, 0.3077, 0.7477], ["Y", 0.7123, 0.1156, 0.7733], ["Hf", 0.8246, 0.5285, 0.6577], ["Hf", 0.2813, 0.4562, 0.7094], ["O", 0.6176, 0.7983, 0.6334], ["O", 0.5062, 0.217, 0.8432], ["Hf", 0.3732, 0.8484, 0.9407], ["O", 0.0298, 0.0633, 0.8552], ["O", 0.9848, 0.9563, 0.7828], ["Hf", 0.6844, 0.5099, 0.9336], ["O", 0.3208, 0.9896, 0.7335], ["O", 0.0581, 0.5459, 0.8056], ["O", 0.7858, 0.6578, 0.634], ["O", 0.5044, 0.986, 0.8633], ["O", 0.7556, 0.6378, 0.69], ["Hf", 0.3358, 0.3177, 0.9358], ["O", 0.1833, 0.8338, 0.6339], ["Hf", 0.1633, 0.9224, 0.7622], ["O", 0.3311, 0.1774, 0.6278], ["O", 0.953, 0.6939, 0.7881], ["O", 0.8159, 0.6725, 0.959], ["Hf", 0.1614, 0.4914, 0.9398]]}, "definitions": "The barrier for holes is the channel's valence edge less the insulator's, and that for electrons is the insulator's conduction edge less the channel's. By our own rule, the glass's valence edge passes over one filled level for every 20 anions, which in oxides usually puts it 0.2 to 0.7 eV under the highest, and with nitrogen can put it further. Its conduction edge passes over up to as many empty levels that are spread over fewer than ten atoms.", "run_times": ["r²SCAN and HSE06 on the channel's crystal (4 atoms): 11 s on 16 vCPUs (Intel Xeon).", "melt, quench and vibrations of the glass with PET-MAD, 6 runs (87 atoms): 1,227 to 1,283 s each on 4 vCPUs (AMD EPYC).", "r²SCAN relaxation of the glass in the DFT code, 6 runs (87 atoms): 89 to 566 s each on 16 vCPUs (AMD EPYC, Intel Xeon).", "levels of the glass in the DFT code, once with HSE06 and twice with dielectric-dependent PBE0, 6 runs (87 atoms): 328 to 394 s each on 16 vCPUs (AMD EPYC).", "melt and quench of the insulator on the channel with PET-MAD, 10 runs (293 atoms): 897 to 1,518 s each on 16 vCPUs (AMD EPYC, Intel Xeon).", "r²SCAN relaxation of the stack in the DFT code, 10 runs (383 atoms): 543 to 1,703 s each on 16 vCPUs (Intel Xeon)."]}